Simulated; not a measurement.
{"formula": "Ca3B6O11(OH)2", "space_group": "P-1", "property": "electric field gradients and quadrupole couplings", "method": {"name": "r²SCAN", "program": "dft", "known_error": "In our tests on 74 crystals, 83 quadrupole couplings of various elements lay typically 10% from the measured ones, and within 25% four times in five, though small ones can be far off."}, "notes": ["The gradients are for atoms at rest. Vzz is the tensor's principal value of largest size. A coupling is the size of eQVzz/h, for the isotope's tabulated quadrupole moment Q (Stone, IAEA, INDC(NDS)-0833, 2021). A site's number counts its element's sites in the structure's order.", "Our tests had no ²H. Where water or a CH₃, NH₃ or NH₄ group turns, a measured coupling is an average, and can be far smaller.", "The remaining notes are on the crystal's structure and ground state.", "The gap in r²SCAN is typically 20 to 30% too narrow, by our tests."], "caution": "Some of these results are doubtful; see the notes after them.", "values": {"sites": {"Ca1": {"Vzz_1e21_V_per_m2": -1.53, "asymmetry": 0.95, "isotope": "43Ca", "quadrupole_coupling_size_MHz": 1.51, "highest_NQR_line_MHz": 0.292}, "Ca2": {"Vzz_1e21_V_per_m2": -2.36, "asymmetry": 0.67, "isotope": "43Ca", "quadrupole_coupling_size_MHz": 2.33, "highest_NQR_line_MHz": 0.476}, "Ca3": {"Vzz_1e21_V_per_m2": -3.02, "asymmetry": 0.36, "isotope": "43Ca", "quadrupole_coupling_size_MHz": 2.97, "highest_NQR_line_MHz": 0.629}, "H1": {"Vzz_1e21_V_per_m2": 3.07, "asymmetry": 0.11, "isotope": "2H", "quadrupole_coupling_size_MHz": 0.212, "highest_NQR_line_MHz": 0.165}, "H2": {"Vzz_1e21_V_per_m2": 3.69, "asymmetry": 0.09, "isotope": "2H", "quadrupole_coupling_size_MHz": 0.255, "highest_NQR_line_MHz": 0.197}, "B1": {"Vzz_1e21_V_per_m2": 0.32, "asymmetry": 0.42, "Vzz_axis": "at 80° to its shortest bond (to O)", "isotope": "11B", "quadrupole_coupling_size_MHz": 0.313, "highest_NQR_line_MHz": 0.161}, "B2": {"Vzz_1e21_V_per_m2": 2.59, "asymmetry": 0.46, "Vzz_axis": "at 89° to its shortest bond (to O)", "isotope": "11B", "quadrupole_coupling_size_MHz": 2.54, "highest_NQR_line_MHz": 1.31}, "B3": {"Vzz_1e21_V_per_m2": 2.52, "asymmetry": 0.47, "Vzz_axis": "at 89° to its shortest bond (to O)", "isotope": "11B", "quadrupole_coupling_size_MHz": 2.47, "highest_NQR_line_MHz": 1.28}, "B4": {"Vzz_1e21_V_per_m2": -0.62, "asymmetry": 0.57, "Vzz_axis": "at 36° to its shortest bond (to O)", "isotope": "11B", "quadrupole_coupling_size_MHz": 0.608, "highest_NQR_line_MHz": 0.32}, "B5": {"Vzz_1e21_V_per_m2": -0.54, "asymmetry": 0.42, "Vzz_axis": "at 21° to its shortest bond (to O)", "isotope": "11B", "quadrupole_coupling_size_MHz": 0.528, "highest_NQR_line_MHz": 0.272}, "B6": {"Vzz_1e21_V_per_m2": 0.44, "asymmetry": 1.0, "isotope": "11B", "quadrupole_coupling_size_MHz": 0.431, "highest_NQR_line_MHz": 0.249}, "O1": {"Vzz_1e21_V_per_m2": 11.4, "asymmetry": 0.73, "isotope": "17O", "quadrupole_coupling_size_MHz": 7.05, "highest_NQR_line_MHz": 1.95}, "O2": {"Vzz_1e21_V_per_m2": 10.3, "asymmetry": 0.93, "isotope": "17O", "quadrupole_coupling_size_MHz": 6.4, "highest_NQR_line_MHz": 1.71}, "O3": {"Vzz_1e21_V_per_m2": -6.21, "asymmetry": 0.52, "isotope": "17O", "quadrupole_coupling_size_MHz": 3.84, "highest_NQR_line_MHz": 1.1}, "O4": {"Vzz_1e21_V_per_m2": -6.22, "asymmetry": 0.45, "isotope": "17O", "quadrupole_coupling_size_MHz": 3.85, "highest_NQR_line_MHz": 1.11}, "O5": {"Vzz_1e21_V_per_m2": 7.93, "asymmetry": 0.23, "isotope": "17O", "quadrupole_coupling_size_MHz": 4.91, "highest_NQR_line_MHz": 1.46}, "O6": {"Vzz_1e21_V_per_m2": 7.27, "asymmetry": 0.4, "isotope": "17O", "quadrupole_coupling_size_MHz": 4.5, "highest_NQR_line_MHz": 1.31}, "O7": {"Vzz_1e21_V_per_m2": 8.54, "asymmetry": 0.54, "isotope": "17O", "quadrupole_coupling_size_MHz": 5.29, "highest_NQR_line_MHz": 1.51}, "O8": {"Vzz_1e21_V_per_m2": 8.37, "asymmetry": 0.69, "isotope": "17O", "quadrupole_coupling_size_MHz": 5.18, "highest_NQR_line_MHz": 1.44}, "O9": {"Vzz_1e21_V_per_m2": 7.25, "asymmetry": 0.21, "isotope": "17O", "quadrupole_coupling_size_MHz": 4.49, "highest_NQR_line_MHz": 1.34}, "O10": {"Vzz_1e21_V_per_m2": -8.97, "asymmetry": 1.0, "isotope": "17O", "quadrupole_coupling_size_MHz": 5.56, "highest_NQR_line_MHz": 1.47}, "O11": {"Vzz_1e21_V_per_m2": 7.49, "asymmetry": 0.97, "isotope": "17O", "quadrupole_coupling_size_MHz": 4.64, "highest_NQR_line_MHz": 1.23}, "O12": {"Vzz_1e21_V_per_m2": 7.65, "asymmetry": 0.5, "isotope": "17O", "quadrupole_coupling_size_MHz": 4.74, "highest_NQR_line_MHz": 1.36}, "O13": {"Vzz_1e21_V_per_m2": 8.43, "asymmetry": 0.87, "isotope": "17O", "quadrupole_coupling_size_MHz": 5.22, "highest_NQR_line_MHz": 1.41}}}, "structure": {"cell": {"a": 6.469, "b": 6.469, "c": 10.91, "alpha": 94.73, "beta": 91.57, "gamma": 94.19}, "sites": [["Ca", "2i", 0.1179, 0.4192, 0.2346], ["Ca", "2i", 0.2251, 0.8791, 0.9771], ["Ca", "2i", 0.2636, 0.1744, 0.5246], ["H", "2i", 0.1399, 0.7432, 0.4058], ["H", "2i", 0.1677, 0.017, 0.7522], ["B", "2i", 0.1436, 0.9562, 0.2715], ["B", "2i", 0.2644, 0.3179, 0.9484], ["B", "2i", 0.2783, 0.6032, 0.5614], ["B", "2i", 0.3588, 0.5583, 0.7836], ["B", "2i", 0.4531, 0.7579, 0.1987], ["B", "2i", 0.4845, 0.8845, 0.6991], ["O", "2i", 0.0388, 0.9596, 0.7841], ["O", "2i", 0.0726, 0.8702, 0.3883], ["O", "2i", 0.1334, 0.2412, 0.0296], ["O", "2i", 0.2179, 0.5108, 0.4509], ["O", "2i", 0.226, 0.4918, 0.8854], ["O", "2i", 0.2298, 0.5016, 0.6663], ["O", "2i", 0.2322, 0.8023, 0.1866], ["O", "2i", 0.2908, 0.1343, 0.3058], ["O", "2i", 0.3932, 0.795, 0.5758], ["O", "2i", 0.3976, 0.7805, 0.7997], ["O", "2i", 0.4373, 0.1025, 0.7051], ["O", "2i", 0.4415, 0.2096, 0.9214], ["O", "2i", 0.4538, 0.5437, 0.2204]], "relaxed_in": "r²SCAN", "starting_structure": "a guess, made by putting other elements into another crystal's structure, and relaxing or resizing it with learned potentials"}, "ground_state": {"method": "r²SCAN", "program": "dft", "energy_above_hull_meV_per_atom": 0, "magnetic_order": "none"}, "notes_on_the_results": {"notes": ["By Löwdin's projections, B2's p orbital along the axis of Vzz holds 0.52 electrons, and the two across it 0.63 each on average; B3's p orbital along the axis of Vzz holds 0.55 electrons, and the two across it 0.63 each on average; B4's p orbital along the axis of Vzz holds 0.61 electrons, and the two across it 0.58 each on average. These counts move charge from anions to cations, so they compare only between sites with like neighbours, and to about 0.03 electron. In our tests an imbalance of under 0.2 electron followed the gradient poorly.", "Where the asymmetry is near 1, Vzz's sign and axis say little."]}, "run_times": {"this_property": ["r²SCAN single point with electric field gradients (48 atoms, 90 k-points): 25 s on 16 vCPUs (Intel Xeon).", "r²SCAN single point (48 atoms, 90 k-points): 50 s on 16 vCPUs (Intel Xeon).", "Together these used 20 vCPU-minutes."]}}